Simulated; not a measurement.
{"formula": "Li3Rh2Ga3", "space_group": "R3m", "property": "Bader charges", "method": {"name": "r²SCAN, with Bader's analysis of the density", "program": "our DFT code", "known_error": "In our tests on over 100 crystals, our DFT code's and VASP's mean charges of an element differed by 0.01 e in the median, and by about 0.3 e at most, in perchlorates, where our DFT code's match a calculation with all the electrons."}, "notes": ["Sites are numbered by element in the order of the structure's list, and are given only where an element's atoms differ by 0.05 e or more.", "A Bader charge is not an oxidation state: in a salt it's usually smaller, and in an alloy it also counts how the atoms share the space.", "Our own script averages the atoms' charges, and gives any maximum of the density on a bond between two like atoms of a non-metal or metalloid to those atoms.", "Electrons between the atoms, as in an electride, count as an atom's unless the density has a maximum there."], "values": {"mean_charges_e": {"Li": 0.84, "Rh": -1.29, "Ga": 0.02}, "charges_of_unlike_sites_e": {"Rh1": -1.24, "Rh2": -1.35, "Ga1": 0.03, "Ga2": 0.17, "Ga3": -0.14}, "mean_basin_volumes_Å3": {"Li": 3.2, "Rh": 23.6, "Ga": 16.9}}, "structure": {"cell": {"a": 4.231, "c": 20.81}, "sites": [["Li", "3a", 0, 0, 0], ["Li", "3a", 0, 0, 0.1289], ["Li", "3a", 0, 0, 0.5001], ["Rh", "3a", 0, 0, 0.2559], ["Rh", "3a", 0, 0, 0.7451], ["Ga", "3a", 0, 0, 0.3799], ["Ga", "3a", 0, 0, 0.6223], ["Ga", "3a", 0, 0, 0.8706]], "relaxed_in": "r²SCAN", "starting_structure": "a calculated one from the Alexandria database"}, "ground_state": {"method": "r²SCAN", "program": "our DFT code", "energy_above_hull_meV_per_atom": 0, "magnetic_order": "none"}, "run_times": {"this_property": ["Our DFT code, r²SCAN single point with Bader charges (8 atoms, 864 k-points): 33 s on 4 vCPUs (Intel Xeon)."]}}